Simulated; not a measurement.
{"series": "Core levels after adsorption of AlMe3 on the metals, nitrides and oxides that meet in selective deposition", "what_changes": "the surface", "about": "These values are gathered from the members' own records, and the series may have further members that aren't given here. A pair of members is compared in the methods that have both. The methods disagree on it if two put it in opposite orders, each by more than any stated margin, and it's otherwise too close to tell if one is within that margin. Signs are counted likewise. A percentage is null where the mean size is within the margin. Agreement between methods doesn't show that they're right.", "quantities": [{"quantity": "Al 2p3/2 binding energy from the Fermi level, in eV", "methods_and_checks": ["Plane-wave PAW DFT in VASP 6.6.1, as the difference of total energies with and without a core hole, corrected on a surface for the hole's periodic images. Each functional takes the same structure, which r²SCAN+rVV10 in our DFT code relaxed, mostly from a learned potential's proposal. Each element's binding energies are tied to one measured line, so the functionals' agreement on their size shows little, and it's their changes between members that test them. The runs have a frozen core, and on our test molecules r²SCAN's 2p shifts of Al, Si, P and S were on average 6 to 7% larger than all-electron PySCF's, by up to 0.6 eV, and some metals' were off by as large a share or more. A small shift whose initial- and final-state parts nearly cancel can be off by a larger one. A member with unlike atoms of an element gives the sort that its note names. Unless the quantity names an element, that atom can be of another element from one member to the next, as the one that binds comes first. Outside metals each face has its own zero, its vacuum level, so a change of binding energy between faces includes that of their potentials, and spectra wouldn't show it as it stands. Members can differ in their site and coverage, and their own records have the known errors."], "members": [{"member": "bare Cu(111)", "note": "2p3/2 of Al in AlMe3, bonded to 3 C, and to 3 Cu of the surface; its sort is unchecked against measurements", "r²SCAN": 72.28, "RPBE": 72.34, "PBEsol": 72.27}, {"member": "bare Ru(0001)", "note": "2p3/2 of Al in AlMe3, bonded to 3 C, and to 3 Ru of the surface; its sort is unchecked against measurements", "r²SCAN": 72.62, "RPBE": 72.63, "PBEsol": 72.55}, {"member": "Ru(0001), with a quarter layer of O in hcp hollows (2×2)", "note": "2p3/2 of Al in AlMe3, bonded to 2 C, and to O and Ru of the surface; its own record has a doubt; its sort is unchecked against measurements", "r²SCAN": 73.41, "RPBE": 73.41, "PBEsol": 73.31}, {"member": "bare Mo(110)", "note": "2p3/2 of Al in AlMe3, bonded to 3 C, and to 3 Mo of the surface; its sort is unchecked against measurements", "r²SCAN": 72.22, "RPBE": 72.25, "PBEsol": 72.2}, {"member": "Mo(110), with half a layer of O in threefold hollows (2×1)", "note": "2p3/2 of Al in AlMe3, bonded to 3 C, and to O of the surface; its sort is unchecked against measurements", "r²SCAN": 72.84, "RPBE": 72.88, "PBEsol": 72.74}, {"member": "bare W(110)", "note": "2p3/2 of Al in AlMe3, bonded to 3 C, and to 3 W of the surface; its sort is unchecked against measurements", "r²SCAN": 72.16, "RPBE": 72.22, "PBEsol": 72.17}, {"member": "bare TiN(100)", "note": "2p3/2 of Al in AlMe3, bonded to 3 C, and to N of the surface; its sort is unchecked against measurements", "r²SCAN": 73.46, "RPBE": 73.39, "PBEsol": 73.25}, {"member": "TiN(111), with a full layer of O in the places of the next N, and H on one O in three", "note": "2p3/2 of Al in AlMe3, bonded to 3 C, and to O of the surface; its sort is unchecked against measurements", "r²SCAN": 72.7, "RPBE": 72.69, "PBEsol": 72.58}], "agreement": {"margin": 0.1, "all methods": {"on_each_member's_sign": {"agree": 8, "disagree": 0}, "on_each_pair's_order": {"agree": 23, "disagree": 0, "too_close_to_tell": 5}}, "RPBE against r²SCAN": {"on_each_member's_sign": {"agree": 8, "disagree": 0}, "on_each_pair's_order": {"agree": 24, "disagree": 0, "too_close_to_tell": 4}, "mean_difference": 0.015, "mean_absolute_difference_as_percent_of_the_mean_size": 0.0, "mean_absolute_difference_in_changes_between_members_as_percent_of_their_mean_size": 8.3}, "PBEsol against r²SCAN": {"on_each_member's_sign": {"agree": 8, "disagree": 0}, "on_each_pair's_order": {"agree": 23, "disagree": 0, "too_close_to_tell": 5}, "mean_difference": -0.0775, "mean_absolute_difference_as_percent_of_the_mean_size": 0.1, "mean_absolute_difference_in_changes_between_members_as_percent_of_their_mean_size": 14.0}}}, {"quantity": "shift from free AlMe3's Al bonded to 3 C, in eV", "methods_and_checks": ["Plane-wave PAW DFT in VASP 6.6.1, as the difference of total energies with and without a core hole, corrected on a surface for the hole's periodic images. Each functional takes the same structure, which r²SCAN+rVV10 in our DFT code relaxed, mostly from a learned potential's proposal. Each element's binding energies are tied to one measured line, so the functionals' agreement on their size shows little, and it's their changes between members that test them. The runs have a frozen core, and on our test molecules r²SCAN's 2p shifts of Al, Si, P and S were on average 6 to 7% larger than all-electron PySCF's, by up to 0.6 eV, and some metals' were off by as large a share or more. A small shift whose initial- and final-state parts nearly cancel can be off by a larger one. A member with unlike atoms of an element gives the sort that its note names. Unless the quantity names an element, that atom can be of another element from one member to the next, as the one that binds comes first. Outside metals each face has its own zero, its vacuum level, so a change of binding energy between faces includes that of their potentials, and spectra wouldn't show it as it stands. Members can differ in their site and coverage, and their own records have the known errors."], "members": [{"member": "bare Cu(111)", "note": "2p3/2 of Al in AlMe3, bonded to 3 C, and to 3 Cu of the surface; counted from free AlMe3's Al bonded to 3 C; its sort is unchecked against measurements", "r²SCAN": -2.21, "RPBE": -2.33, "PBEsol": -2.12}, {"member": "bare Ru(0001)", "note": "2p3/2 of Al in AlMe3, bonded to 3 C, and to 3 Ru of the surface; counted from free AlMe3's Al bonded to 3 C; its sort is unchecked against measurements", "r²SCAN": -1.67, "RPBE": -1.78, "PBEsol": -1.59}, {"member": "Ru(0001), with a quarter layer of O in hcp hollows (2×2)", "note": "2p3/2 of Al in AlMe3, bonded to 2 C, and to O and Ru of the surface; counted from free AlMe3's Al bonded to 3 C; its own record has a doubt; its sort is unchecked against measurements", "r²SCAN": -0.72, "RPBE": -0.85, "PBEsol": -0.71}, {"member": "bare Mo(110)", "note": "2p3/2 of Al in AlMe3, bonded to 3 C, and to 3 Mo of the surface; counted from free AlMe3's Al bonded to 3 C; its sort is unchecked against measurements", "r²SCAN": -2.49, "RPBE": -2.58, "PBEsol": -2.38}, {"member": "Mo(110), with half a layer of O in threefold hollows (2×1)", "note": "2p3/2 of Al in AlMe3, bonded to 3 C, and to O of the surface; counted from free AlMe3's Al bonded to 3 C; its sort is unchecked against measurements", "r²SCAN": -1.4, "RPBE": -1.5, "PBEsol": -1.42}, {"member": "bare W(110)", "note": "2p3/2 of Al in AlMe3, bonded to 3 C, and to 3 W of the surface; counted from free AlMe3's Al bonded to 3 C; its sort is unchecked against measurements", "r²SCAN": -2.26, "RPBE": -2.38, "PBEsol": -2.23}, {"member": "bare TiN(100)", "note": "2p3/2 of Al in AlMe3, bonded to 3 C, and to N of the surface; counted from free AlMe3's Al bonded to 3 C; its sort is unchecked against measurements", "r²SCAN": -3.17, "RPBE": -3.27, "PBEsol": -3.16}, {"member": "TiN(111), with a full layer of O in the places of the next N, and H on one O in three", "note": "2p3/2 of Al in AlMe3, bonded to 3 C, and to O of the surface; counted from free AlMe3's Al bonded to 3 C; its sort is unchecked against measurements", "r²SCAN": -3.16, "RPBE": -3.24, "PBEsol": -3.18}, {"member": "β-Si₃N₄(0001) with 6.0 NH₂ and 6.0 NH per nm²", "note": "2p3/2 of Al in AlMe3, bonded to 3 C, and to N of the surface; counted from free AlMe3's Al bonded to 3 C; its sort is unchecked against measurements", "r²SCAN": -3.33, "HSE06": -3.37, "PBEsol": -3.39}, {"member": "hydroxylated α-Al₂O₃(0001), with 15.3 bridging OH per nm²", "note": "2p3/2 of Al in AlMe3, bonded to 3 C, and to O of the surface; counted from free AlMe3's Al bonded to 3 C; its sort is unchecked against measurements", "r²SCAN": -2.46, "HSE06": -2.51, "PBEsol": -2.51}, {"member": "hydroxylated monoclinic HfO₂(-111), with 2.3 terminal OH and 2.3 bridging OH per nm²", "note": "2p3/2 of Al in AlMe3, bonded to 3 C, and to 2 O of the surface; counted from free AlMe3's Al bonded to 3 C; its sort is unchecked against measurements", "r²SCAN": -1.09, "HSE06": -1.08, "PBEsol": -1.23}, {"member": "amorphous SiO₂ with 4.1 OH per nm²", "note": "2p3/2 of Al in AlMe3, bonded to 3 C, and to O of the surface; counted from free AlMe3's Al bonded to 3 C; its sort is unchecked against measurements", "r²SCAN": -1.64, "HSE06": -1.66, "PBEsol": -1.7}, {"member": "α-cristobalite SiO₂(101) with 4.9 single silanols per nm²", "note": "2p3/2 of Al in AlMe3, bonded to 3 C, and to O of the surface; counted from free AlMe3's Al bonded to 3 C; its sort is unchecked against measurements", "r²SCAN": -1.32, "HSE06": -1.35, "PBEsol": -1.37}, {"member": "amorphous SiO₂ with 4.1 Si–CH₃ per nm²", "note": "2p3/2 of Al in AlMe3, bonded to 3 C, and to O of the surface; counted from free AlMe3's Al bonded to 3 C; its sort is unchecked against measurements", "r²SCAN": -2.04, "HSE06": -2.07, "PBEsol": -2.11}, {"member": "α-cristobalite SiO₂(101) with 2.4 OSiMe₃ and 2.4 OH per nm²", "note": "2p3/2 of Al in AlMe3, bonded to 3 C, and to O of the surface; counted from free AlMe3's Al bonded to 3 C; its sort is unchecked against measurements", "r²SCAN": -2.1, "HSE06": -2.15, "PBEsol": -2.19}], "agreement": {"margin": 0.1, "all methods": {"on_each_member's_sign": {"agree": 15, "disagree": 0}, "on_each_pair's_order": {"agree": 96, "disagree": 0, "too_close_to_tell": 9}}, "PBEsol against r²SCAN": {"on_each_member's_sign": {"agree": 15, "disagree": 0}, "on_each_pair's_order": {"agree": 96, "disagree": 0, "too_close_to_tell": 9}, "mean_difference": -0.0153, "mean_absolute_difference_as_percent_of_the_mean_size": 2.9, "mean_absolute_difference_in_changes_between_members_as_percent_of_their_mean_size": 8.9}, "RPBE against r²SCAN": {"on_each_member's_sign": {"agree": 8, "disagree": 0}, "on_each_pair's_order": {"agree": 26, "disagree": 0, "too_close_to_tell": 2}, "mean_difference": -0.106, "mean_absolute_difference_as_percent_of_the_mean_size": 5.0, "mean_absolute_difference_in_changes_between_members_as_percent_of_their_mean_size": 2.0}, "HSE06 against r²SCAN": {"on_each_member's_sign": {"agree": 7, "disagree": 0}, "on_each_pair's_order": {"agree": 20, "disagree": 0, "too_close_to_tell": 1}, "mean_difference": -0.03, "mean_absolute_difference_as_percent_of_the_mean_size": 1.6, "mean_absolute_difference_in_changes_between_members_as_percent_of_their_mean_size": 2.6}}}, {"quantity": "C 1s binding energy from the Fermi level, in eV", "methods_and_checks": ["Plane-wave PAW DFT in VASP 6.6.1, as the difference of total energies with and without a core hole, corrected on a surface for the hole's periodic images. Each functional takes the same structure, which r²SCAN+rVV10 in our DFT code relaxed, mostly from a learned potential's proposal. Each element's binding energies are tied to one measured line, so the functionals' agreement on their size shows little, and it's their changes between members that test them. The runs have a frozen core, and on our test molecules r²SCAN's 2p shifts of Al, Si, P and S were on average 6 to 7% larger than all-electron PySCF's, by up to 0.6 eV, and some metals' were off by as large a share or more. A small shift whose initial- and final-state parts nearly cancel can be off by a larger one. A member with unlike atoms of an element gives the sort that its note names. Unless the quantity names an element, that atom can be of another element from one member to the next, as the one that binds comes first. Outside metals each face has its own zero, its vacuum level, so a change of binding energy between faces includes that of their potentials, and spectra wouldn't show it as it stands. Members can differ in their site and coverage, and their own records have the known errors."], "members": [{"member": "bare Cu(111)", "note": "1s of C in AlMe3, bonded to 3 H and Al, and to Cu of the surface; its sort is unchecked against measurements", "r²SCAN": 283.43, "RPBE": 283.5, "PBEsol": 283.51}, {"member": "bare Ru(0001)", "note": "1s of C in AlMe3, bonded to 3 H and Al, and to Ru of the surface; the mean of 2 at 283.45 and 1 at 283.98 in r²SCAN; its sort is unchecked against measurements", "r²SCAN": 283.63, "RPBE": 283.66, "PBEsol": 283.68}, {"member": "Ru(0001), with a quarter layer of O in hcp hollows (2×2)", "note": "1s of C in AlMe3, bonded to 3 H, and to Ru of the surface; its own record has a doubt; its sort is unchecked against measurements", "r²SCAN": 283.71, "RPBE": 283.78, "PBEsol": 283.81}, {"member": "bare Mo(110)", "note": "1s of C in AlMe3, bonded to 3 H and Al, and to Mo of the surface; its sort is unchecked against measurements", "r²SCAN": 283.46, "RPBE": 283.51, "PBEsol": 283.53}, {"member": "Mo(110), with half a layer of O in threefold hollows (2×1)", "note": "1s of C in AlMe3, bonded to 3 H and Al, and to Mo of the surface; its sort is unchecked against measurements", "r²SCAN": 283.35, "RPBE": 283.41, "PBEsol": 283.44}, {"member": "bare W(110)", "note": "1s of C in AlMe3, bonded to 3 H and Al, and to W of the surface; its sort is unchecked against measurements", "r²SCAN": 283.36, "RPBE": 283.44, "PBEsol": 283.48}, {"member": "bare TiN(100)", "note": "1s of C in AlMe3, bonded to 3 H and Al, and to Ti of the surface; its own record has a doubt; its sort is unchecked against measurements. With a hole in every cell the work function is under 2 eV, so the species probably draws too many electrons.", "r²SCAN": 284.45, "RPBE": 284.4, "PBEsol": 284.38}, {"member": "TiN(111), with a full layer of O in the places of the next N, and H on one O in three", "note": "1s of C in AlMe3, bonded to 3 H and Al; its own record has a doubt; its sort is unchecked against measurements. With a hole in every cell the work function is under 2 eV, so the species probably draws too many electrons.", "r²SCAN": 283.57, "RPBE": 283.67, "PBEsol": 283.64}], "agreement": {"margin": 0.1, "all methods": {"on_each_member's_sign": {"agree": 8, "disagree": 0}, "on_each_pair's_order": {"agree": 20, "disagree": 0, "too_close_to_tell": 8}}, "RPBE against r²SCAN": {"on_each_member's_sign": {"agree": 8, "disagree": 0}, "on_each_pair's_order": {"agree": 20, "disagree": 0, "too_close_to_tell": 8}, "mean_difference": 0.0513, "mean_absolute_difference_as_percent_of_the_mean_size": 0.0, "mean_absolute_difference_in_changes_between_members_as_percent_of_their_mean_size": 13.5}, "PBEsol against r²SCAN": {"on_each_member's_sign": {"agree": 8, "disagree": 0}, "on_each_pair's_order": {"agree": 20, "disagree": 0, "too_close_to_tell": 8}, "mean_difference": 0.0637, "mean_absolute_difference_as_percent_of_the_mean_size": 0.0, "mean_absolute_difference_in_changes_between_members_as_percent_of_their_mean_size": 16.2}}}, {"quantity": "shift from free AlMe3's C bonded to 3 H and Al, in eV", "methods_and_checks": ["Plane-wave PAW DFT in VASP 6.6.1, as the difference of total energies with and without a core hole, corrected on a surface for the hole's periodic images. Each functional takes the same structure, which r²SCAN+rVV10 in our DFT code relaxed, mostly from a learned potential's proposal. Each element's binding energies are tied to one measured line, so the functionals' agreement on their size shows little, and it's their changes between members that test them. The runs have a frozen core, and on our test molecules r²SCAN's 2p shifts of Al, Si, P and S were on average 6 to 7% larger than all-electron PySCF's, by up to 0.6 eV, and some metals' were off by as large a share or more. A small shift whose initial- and final-state parts nearly cancel can be off by a larger one. A member with unlike atoms of an element gives the sort that its note names. Unless the quantity names an element, that atom can be of another element from one member to the next, as the one that binds comes first. Outside metals each face has its own zero, its vacuum level, so a change of binding energy between faces includes that of their potentials, and spectra wouldn't show it as it stands. Members can differ in their site and coverage, and their own records have the known errors."], "members": [{"member": "bare Cu(111)", "note": "1s of C in AlMe3, bonded to 3 H and Al, and to Cu of the surface; counted from free AlMe3's C bonded to 3 H and Al; its sort is unchecked against measurements", "r²SCAN": -1.17, "RPBE": -1.33, "PBEsol": -1.11}, {"member": "bare Ru(0001)", "note": "1s of C in AlMe3, bonded to 3 H and Al, and to Ru of the surface; the mean of 2 at -0.96 and 1 at -0.42 in r²SCAN; counted from free AlMe3's C bonded to 3 H and Al; its sort is unchecked against measurements", "r²SCAN": -0.78, "RPBE": -0.91, "PBEsol": -0.69}, {"member": "Ru(0001), with a quarter layer of O in hcp hollows (2×2)", "note": "1s of C in AlMe3, bonded to 3 H, and to Ru of the surface; counted from free AlMe3's C bonded to 3 H and Al; its own record has a doubt; its sort is unchecked against measurements", "r²SCAN": -0.53, "RPBE": -0.64, "PBEsol": -0.43}, {"member": "bare Mo(110)", "note": "1s of C in AlMe3, bonded to 3 H and Al, and to Mo of the surface; counted from free AlMe3's C bonded to 3 H and Al; its sort is unchecked against measurements", "r²SCAN": -1.36, "RPBE": -1.49, "PBEsol": -1.27}, {"member": "Mo(110), with half a layer of O in threefold hollows (2×1)", "note": "1s of C in AlMe3, bonded to 3 H and Al, and to Mo of the surface; counted from free AlMe3's C bonded to 3 H and Al; its sort is unchecked against measurements", "r²SCAN": -1.01, "RPBE": -1.12, "PBEsol": -0.95}, {"member": "bare W(110)", "note": "1s of C in AlMe3, bonded to 3 H and Al, and to W of the surface; counted from free AlMe3's C bonded to 3 H and Al; its sort is unchecked against measurements", "r²SCAN": -1.18, "RPBE": -1.32, "PBEsol": -1.15}, {"member": "bare TiN(100)", "note": "1s of C in AlMe3, bonded to 3 H and Al, and to Ti of the surface; counted from free AlMe3's C bonded to 3 H and Al; its own record has a doubt; its sort is unchecked against measurements. With a hole in every cell the work function is under 2 eV, so the species probably draws too many electrons.", "r²SCAN": -2.3, "RPBE": -2.41, "PBEsol": -2.26}, {"member": "TiN(111), with a full layer of O in the places of the next N, and H on one O in three", "note": "1s of C in AlMe3, bonded to 3 H and Al; counted from free AlMe3's C bonded to 3 H and Al; its own record has a doubt; its sort is unchecked against measurements. With a hole in every cell the work function is under 2 eV, so the species probably draws too many electrons.", "r²SCAN": -2.4, "RPBE": -2.42, "PBEsol": -2.34}, {"member": "β-Si₃N₄(0001) with 6.0 NH₂ and 6.0 NH per nm²", "note": "1s of C in AlMe3, bonded to 3 H and Al; counted from free AlMe3's C bonded to 3 H and Al; its sort is unchecked against measurements", "r²SCAN": -2.54, "HSE06": -2.55, "PBEsol": -2.55}, {"member": "hydroxylated α-Al₂O₃(0001), with 15.3 bridging OH per nm²", "note": "1s of C in AlMe3, bonded to 3 H and Al; counted from free AlMe3's C bonded to 3 H and Al; its sort is unchecked against measurements", "r²SCAN": -1.82, "HSE06": -1.84, "PBEsol": -1.81}, {"member": "hydroxylated monoclinic HfO₂(-111), with 2.3 terminal OH and 2.3 bridging OH per nm²", "note": "1s of C in AlMe3, bonded to 3 H and Al, and to Hf of the surface; counted from free AlMe3's C bonded to 3 H and Al; its sort is unchecked against measurements", "r²SCAN": -1.32, "HSE06": -1.3, "PBEsol": -1.33}, {"member": "amorphous SiO₂ with 4.1 OH per nm²", "note": "1s of C in AlMe3, bonded to 3 H and Al; the mean of 2 at -1.37 and 1 at -0.80 in r²SCAN; counted from free AlMe3's C bonded to 3 H and Al; its sort is unchecked against measurements", "r²SCAN": -1.18, "HSE06": -1.17, "PBEsol": -1.19}, {"member": "α-cristobalite SiO₂(101) with 4.9 single silanols per nm²", "note": "1s of C in AlMe3, bonded to 3 H and Al; the mean of 1 at -1.05 and 2 at -0.91 in r²SCAN; counted from free AlMe3's C bonded to 3 H and Al; its sort is unchecked against measurements", "r²SCAN": -0.96, "HSE06": -0.97, "PBEsol": -0.98}, {"member": "amorphous SiO₂ with 4.1 Si–CH₃ per nm²", "note": "1s of C in AlMe3, bonded to 3 H and Al; counted from free AlMe3's C bonded to 3 H and Al; its sort is unchecked against measurements", "r²SCAN": -1.84, "HSE06": -1.85, "PBEsol": -1.87}, {"member": "α-cristobalite SiO₂(101) with 2.4 OSiMe₃ and 2.4 OH per nm²", "note": "1s of C in AlMe3, bonded to 3 H and Al; counted from free AlMe3's C bonded to 3 H and Al; its sort is unchecked against measurements", "r²SCAN": -1.77, "HSE06": -1.78, "PBEsol": -1.8}], "agreement": {"margin": 0.1, "all methods": {"on_each_member's_sign": {"agree": 15, "disagree": 0}, "on_each_pair's_order": {"agree": 95, "disagree": 0, "too_close_to_tell": 10}}, "PBEsol against r²SCAN": {"on_each_member's_sign": {"agree": 15, "disagree": 0}, "on_each_pair's_order": {"agree": 95, "disagree": 0, "too_close_to_tell": 10}, "mean_difference": 0.0287, "mean_absolute_difference_as_percent_of_the_mean_size": 2.9, "mean_absolute_difference_in_changes_between_members_as_percent_of_their_mean_size": 7.7}, "RPBE against r²SCAN": {"on_each_member's_sign": {"agree": 8, "disagree": 0}, "on_each_pair's_order": {"agree": 26, "disagree": 0, "too_close_to_tell": 2}, "mean_difference": -0.114, "mean_absolute_difference_as_percent_of_the_mean_size": 8.5, "mean_absolute_difference_in_changes_between_members_as_percent_of_their_mean_size": 5.6}, "HSE06 against r²SCAN": {"on_each_member's_sign": {"agree": 7, "disagree": 0}, "on_each_pair's_order": {"agree": 18, "disagree": 0, "too_close_to_tell": 3}, "mean_difference": -0.00429, "mean_absolute_difference_as_percent_of_the_mean_size": 0.8, "mean_absolute_difference_in_changes_between_members_as_percent_of_their_mean_size": 2.4}}}, {"quantity": "shift from the substrate's own line, of a surface atom that the species has changed, in eV", "methods_and_checks": ["Plane-wave PAW DFT in VASP 6.6.1, as the difference of total energies with and without a core hole, corrected on a surface for the hole's periodic images. Each functional takes the same structure, which r²SCAN+rVV10 in our DFT code relaxed, mostly from a learned potential's proposal. Each element's binding energies are tied to one measured line, so the functionals' agreement on their size shows little, and it's their changes between members that test them. The runs have a frozen core, and on our test molecules r²SCAN's 2p shifts of Al, Si, P and S were on average 6 to 7% larger than all-electron PySCF's, by up to 0.6 eV, and some metals' were off by as large a share or more. A small shift whose initial- and final-state parts nearly cancel can be off by a larger one. A member with unlike atoms of an element gives the sort that its note names. Unless the quantity names an element, that atom can be of another element from one member to the next, as the one that binds comes first. Outside metals each face has its own zero, its vacuum level, so a change of binding energy between faces includes that of their potentials, and spectra wouldn't show it as it stands. Members can differ in their site and coverage, and their own records have the known errors."], "members": [{"member": "bare Cu(111)", "note": "2p3/2 of surface Cu bonded to 9 Cu, and to C and Al of the species; its sort is unchecked against measurements", "r²SCAN": -0.02, "RPBE": -0.02, "PBEsol": -0.01}, {"member": "bare Ru(0001)", "note": "3d5/2 of surface Ru bonded to 9 Ru, and to Al and C of the species; its sort is unchecked against measurements", "r²SCAN": -0.3, "RPBE": -0.29, "PBEsol": -0.27}, {"member": "Ru(0001), with a quarter layer of O in hcp hollows (2×2)", "note": "3d5/2 of surface Ru bonded to O and 9 Ru, and to C of the species; its own record has a doubt; its sort is unchecked against measurements", "r²SCAN": 0.09, "RPBE": 0.08, "PBEsol": 0.07}, {"member": "bare Mo(110)", "note": "3d5/2 of surface Mo bonded to 10 Mo, and to C and Al of the species; its sort is unchecked against measurements", "r²SCAN": -0.14, "RPBE": -0.16, "PBEsol": -0.15}, {"member": "Mo(110), with half a layer of O in threefold hollows (2×1)", "note": "3d5/2 of surface Mo bonded to O and 10 Mo, and to C of the species; its sort is unchecked against measurements", "r²SCAN": 0.28, "RPBE": 0.22, "PBEsol": 0.23}, {"member": "bare W(110)", "note": "4f7/2 of surface W bonded to H and 10 W, and to C and Al of the species; its sort is unchecked against measurements", "r²SCAN": -0.12, "RPBE": -0.12, "PBEsol": -0.11}, {"member": "bare TiN(100)", "note": "2p3/2 of surface Ti bonded to 5 N, and to C of the species; its sort is unchecked against measurements", "r²SCAN": 0.07, "RPBE": 0.06, "PBEsol": 0.06}, {"member": "β-Si₃N₄(0001) with 6.0 NH₂ and 6.0 NH per nm²", "note": "1s of surface N bonded to 2 H and Si, and to Al of the species; its sort is unchecked against measurements", "r²SCAN": 2.28, "HSE06": 2.29, "PBEsol": 2.09}, {"member": "hydroxylated α-Al₂O₃(0001), with 15.3 bridging OH per nm²", "note": "1s of surface O bonded to H and 2 Al, and to Al of the species; its sort is unchecked against measurements", "r²SCAN": 2.17, "HSE06": 2.17, "PBEsol": 2.0}, {"member": "hydroxylated monoclinic HfO₂(-111), with 2.3 terminal OH and 2.3 bridging OH per nm²", "note": "4f7/2 of surface Hf bonded to 6 O and H, and to C of the species; its sort is unchecked against measurements", "r²SCAN": 0.02, "HSE06": 0.03, "PBEsol": 0.01}, {"member": "amorphous SiO₂ with 4.1 OH per nm²", "note": "1s of surface O bonded to H and Si, and to Al of the species; its sort is unchecked against measurements", "r²SCAN": 0.54, "HSE06": 0.55, "PBEsol": 0.51}, {"member": "α-cristobalite SiO₂(101) with 4.9 single silanols per nm²", "note": "1s of surface O bonded to H and Si, and to Al of the species; its sort is unchecked against measurements", "r²SCAN": 1.52, "HSE06": 1.51, "PBEsol": 1.45}, {"member": "amorphous SiO₂ with 4.1 Si–CH₃ per nm²", "note": "1s of surface O bonded to 2 Si, and to Al of the species; its sort is unchecked against measurements", "r²SCAN": 0.51, "HSE06": 0.52, "PBEsol": 0.49}, {"member": "α-cristobalite SiO₂(101) with 2.4 OSiMe₃ and 2.4 OH per nm²", "note": "1s of surface O bonded to H and Si, and to Al of the species; its sort is unchecked against measurements", "r²SCAN": 1.62, "HSE06": 1.61, "PBEsol": 1.51}], "agreement": {"margin": 0.1, "all methods": {"on_each_member's_sign": {"agree": 10, "disagree": 0, "too_close_to_tell": 4}, "on_each_pair's_order": {"agree": 80, "disagree": 0, "too_close_to_tell": 11}}, "PBEsol against r²SCAN": {"on_each_member's_sign": {"agree": 10, "disagree": 0, "too_close_to_tell": 4}, "on_each_pair's_order": {"agree": 80, "disagree": 0, "too_close_to_tell": 11}, "mean_difference": -0.0457, "mean_absolute_difference_as_percent_of_the_mean_size": 7.6, "mean_absolute_difference_in_changes_between_members_as_percent_of_their_mean_size": 7.4}, "RPBE against r²SCAN": {"on_each_member's_sign": {"agree": 4, "disagree": 0, "too_close_to_tell": 3}, "on_each_pair's_order": {"agree": 16, "disagree": 0, "too_close_to_tell": 5}, "mean_difference": -0.0129, "mean_absolute_difference_as_percent_of_the_mean_size": 10.8, "mean_absolute_difference_in_changes_between_members_as_percent_of_their_mean_size": 10.9}, "HSE06 against r²SCAN": {"on_each_member's_sign": {"agree": 6, "disagree": 0, "too_close_to_tell": 1}, "on_each_pair's_order": {"agree": 19, "disagree": 0, "too_close_to_tell": 2}, "mean_difference": 0.00286, "mean_absolute_difference_as_percent_of_the_mean_size": 0.7, "mean_absolute_difference_in_changes_between_members_as_percent_of_their_mean_size": 1.0}}}, {"quantity": "Al 2p3/2 binding energy from the clean face's vacuum level, in eV", "methods_and_checks": ["Plane-wave PAW DFT in VASP 6.6.1, as the difference of total energies with and without a core hole, corrected on a surface for the hole's periodic images. Each functional takes the same structure, which r²SCAN+rVV10 in our DFT code relaxed, mostly from a learned potential's proposal. Each element's binding energies are tied to one measured line, so the functionals' agreement on their size shows little, and it's their changes between members that test them. The runs have a frozen core, and on our test molecules r²SCAN's 2p shifts of Al, Si, P and S were on average 6 to 7% larger than all-electron PySCF's, by up to 0.6 eV, and some metals' were off by as large a share or more. A small shift whose initial- and final-state parts nearly cancel can be off by a larger one. A member with unlike atoms of an element gives the sort that its note names. Unless the quantity names an element, that atom can be of another element from one member to the next, as the one that binds comes first. Outside metals each face has its own zero, its vacuum level, so a change of binding energy between faces includes that of their potentials, and spectra wouldn't show it as it stands. Members can differ in their site and coverage, and their own records have the known errors."], "members": [{"member": "β-Si₃N₄(0001) with 6.0 NH₂ and 6.0 NH per nm²", "note": "2p3/2 of Al in AlMe3, bonded to 3 C, and to N of the surface; its sort is unchecked against measurements", "r²SCAN": 76.01, "HSE06": 75.93, "PBEsol": 75.93}, {"member": "hydroxylated α-Al₂O₃(0001), with 15.3 bridging OH per nm²", "note": "2p3/2 of Al in AlMe3, bonded to 3 C, and to O of the surface; its sort is unchecked against measurements", "r²SCAN": 76.88, "HSE06": 76.8, "PBEsol": 76.8}, {"member": "hydroxylated monoclinic HfO₂(-111), with 2.3 terminal OH and 2.3 bridging OH per nm²", "note": "2p3/2 of Al in AlMe3, bonded to 3 C, and to 2 O of the surface; its sort is unchecked against measurements", "r²SCAN": 78.25, "HSE06": 78.22, "PBEsol": 78.09}, {"member": "amorphous SiO₂ with 4.1 OH per nm²", "note": "2p3/2 of Al in AlMe3, bonded to 3 C, and to O of the surface; its sort is unchecked against measurements", "r²SCAN": 77.7, "HSE06": 77.64, "PBEsol": 77.61}, {"member": "α-cristobalite SiO₂(101) with 4.9 single silanols per nm²", "note": "2p3/2 of Al in AlMe3, bonded to 3 C, and to O of the surface; its sort is unchecked against measurements", "r²SCAN": 78.02, "HSE06": 77.95, "PBEsol": 77.95}, {"member": "amorphous SiO₂ with 4.1 Si–CH₃ per nm²", "note": "2p3/2 of Al in AlMe3, bonded to 3 C, and to O of the surface; its sort is unchecked against measurements", "r²SCAN": 77.3, "HSE06": 77.23, "PBEsol": 77.21}, {"member": "α-cristobalite SiO₂(101) with 2.4 OSiMe₃ and 2.4 OH per nm²", "note": "2p3/2 of Al in AlMe3, bonded to 3 C, and to O of the surface; its sort is unchecked against measurements", "r²SCAN": 77.24, "HSE06": 77.16, "PBEsol": 77.13}], "agreement": {"margin": 0.1, "all methods": {"on_each_member's_sign": {"agree": 7, "disagree": 0}, "on_each_pair's_order": {"agree": 20, "disagree": 0, "too_close_to_tell": 1}}, "HSE06 against r²SCAN": {"on_each_member's_sign": {"agree": 7, "disagree": 0}, "on_each_pair's_order": {"agree": 20, "disagree": 0, "too_close_to_tell": 1}, "mean_difference": -0.0671, "mean_absolute_difference_as_percent_of_the_mean_size": 0.1, "mean_absolute_difference_in_changes_between_members_as_percent_of_their_mean_size": 2.1}, "PBEsol against r²SCAN": {"on_each_member's_sign": {"agree": 7, "disagree": 0}, "on_each_pair's_order": {"agree": 20, "disagree": 0, "too_close_to_tell": 1}, "mean_difference": -0.0971, "mean_absolute_difference_as_percent_of_the_mean_size": 0.1, "mean_absolute_difference_in_changes_between_members_as_percent_of_their_mean_size": 3.6}}}, {"quantity": "C 1s binding energy from the clean face's vacuum level, in eV", "methods_and_checks": ["Plane-wave PAW DFT in VASP 6.6.1, as the difference of total energies with and without a core hole, corrected on a surface for the hole's periodic images. Each functional takes the same structure, which r²SCAN+rVV10 in our DFT code relaxed, mostly from a learned potential's proposal. Each element's binding energies are tied to one measured line, so the functionals' agreement on their size shows little, and it's their changes between members that test them. The runs have a frozen core, and on our test molecules r²SCAN's 2p shifts of Al, Si, P and S were on average 6 to 7% larger than all-electron PySCF's, by up to 0.6 eV, and some metals' were off by as large a share or more. A small shift whose initial- and final-state parts nearly cancel can be off by a larger one. A member with unlike atoms of an element gives the sort that its note names. Unless the quantity names an element, that atom can be of another element from one member to the next, as the one that binds comes first. Outside metals each face has its own zero, its vacuum level, so a change of binding energy between faces includes that of their potentials, and spectra wouldn't show it as it stands. Members can differ in their site and coverage, and their own records have the known errors."], "members": [{"member": "β-Si₃N₄(0001) with 6.0 NH₂ and 6.0 NH per nm²", "note": "1s of C in AlMe3, bonded to 3 H and Al; its sort is unchecked against measurements", "r²SCAN": 286.92, "HSE06": 286.93, "PBEsol": 287.0}, {"member": "hydroxylated α-Al₂O₃(0001), with 15.3 bridging OH per nm²", "note": "1s of C in AlMe3, bonded to 3 H and Al; its sort is unchecked against measurements", "r²SCAN": 287.64, "HSE06": 287.64, "PBEsol": 287.74}, {"member": "hydroxylated monoclinic HfO₂(-111), with 2.3 terminal OH and 2.3 bridging OH per nm²", "note": "1s of C in AlMe3, bonded to 3 H and Al, and to Hf of the surface; its sort is unchecked against measurements", "r²SCAN": 288.13, "HSE06": 288.18, "PBEsol": 288.22}, {"member": "amorphous SiO₂ with 4.1 OH per nm²", "note": "1s of C in AlMe3, bonded to 3 H and Al; the mean of 2 at 288.09 and 1 at 288.65 in r²SCAN; its sort is unchecked against measurements", "r²SCAN": 288.28, "HSE06": 288.31, "PBEsol": 288.35}, {"member": "α-cristobalite SiO₂(101) with 4.9 single silanols per nm²", "note": "1s of C in AlMe3, bonded to 3 H and Al; the mean of 1 at 288.40 and 2 at 288.54 in r²SCAN; its sort is unchecked against measurements", "r²SCAN": 288.49, "HSE06": 288.51, "PBEsol": 288.57}, {"member": "amorphous SiO₂ with 4.1 Si–CH₃ per nm²", "note": "1s of C in AlMe3, bonded to 3 H and Al; its sort is unchecked against measurements", "r²SCAN": 287.61, "HSE06": 287.63, "PBEsol": 287.68}, {"member": "α-cristobalite SiO₂(101) with 2.4 OSiMe₃ and 2.4 OH per nm²", "note": "1s of C in AlMe3, bonded to 3 H and Al; its sort is unchecked against measurements", "r²SCAN": 287.68, "HSE06": 287.7, "PBEsol": 287.74}], "agreement": {"margin": 0.1, "all methods": {"on_each_member's_sign": {"agree": 7, "disagree": 0}, "on_each_pair's_order": {"agree": 18, "disagree": 0, "too_close_to_tell": 3}}, "HSE06 against r²SCAN": {"on_each_member's_sign": {"agree": 7, "disagree": 0}, "on_each_pair's_order": {"agree": 18, "disagree": 0, "too_close_to_tell": 3}, "mean_difference": 0.0214, "mean_absolute_difference_as_percent_of_the_mean_size": 0.0, "mean_absolute_difference_in_changes_between_members_as_percent_of_their_mean_size": 2.9}, "PBEsol against r²SCAN": {"on_each_member's_sign": {"agree": 7, "disagree": 0}, "on_each_pair's_order": {"agree": 18, "disagree": 0, "too_close_to_tell": 3}, "mean_difference": 0.0786, "mean_absolute_difference_as_percent_of_the_mean_size": 0.0, "mean_absolute_difference_in_changes_between_members_as_percent_of_their_mean_size": 2.6}}}]}